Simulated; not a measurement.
{"formula": "Tl(NO3)3·3H2O", "space_group": "R-3", "property": "spin–orbit splittings at the band edges", "method": {"name": "r²SCAN with spin–orbit coupling", "program": "dft", "known_error": "In our tests on 11 semiconductors with no atom heavier than tellurium, r²SCAN's split-off energies were typically 5% under the measured ones (in Carrier and Wei, arXiv:cond-mat/0403409), while its gaps are usually too narrow, and its spin splittings have had only one test against measurement (Sakano et al., arXiv:1205.3005)."}, "notes": ["The bands, and so the gap, were made self-consistent with spin–orbit coupling, with no atom moved.", "The crystal has an inversion, which with time reversal keeps every level twofold, so no band's spins are split.", "Coordinates of k are in the reciprocal axes of the conventional cell.", "The remaining notes are on the crystal's structure and ground state.", "In a crystal of molecules, the gap in r²SCAN+rVV10 was typically 35 to 45% narrower than by G₀W₀ in our tests."], "values": {"r²SCAN_gap_without_the_coupling_eV": 2.9, "r²SCAN_gap_with_the_coupling_eV": 2.91, "valence_top_at": "zone-boundary point k = (0.5, 0, 0.5)", "conduction_bottom_at": "Γ", "valence_spin_splitting_meV": 0, "valence_spin_splitting_coefficient_α_eV_Å": 0, "conduction_spin_splitting_meV": 0, "conduction_spin_splitting_coefficient_α_eV_Å": 0}, "structure": {"cell": {"a": 11.73, "c": 10.549}, "sites": [["Tl", "6c", 0, 0, 0.2418], ["N", "18f", 0.0097, 0.2257, 0.1246], ["H", "18f", 0.0469, 0.2394, 0.6543], ["H", "18f", 0.063, 0.8623, 0.5778], ["O", "18f", 0.0036, 0.3133, 0.0651], ["O", "18f", 0.0496, 0.1651, 0.6134], ["O", "18f", 0.0778, 0.895, 0.8931], ["O", "18f", 0.0818, 0.5146, 0.8683]], "relaxed_in": "r²SCAN+rVV10", "starting_structure": "a measured one from the Crystallography Open Database"}, "ground_state": {"method": "r²SCAN+rVV10", "program": "dft", "energy_above_hull_meV_per_atom": 0, "magnetic_order": "none"}, "notes_on_the_results": {"notes": ["Without the coupling, neither edge is a threefold level that lies clear of the other bands, so no split-off energy is given."]}, "run_times": {"this_property": ["r²SCAN single point (44 atoms, 3×3×3 k-mesh): 12 s on 4 vCPUs (Intel Xeon).", "r²SCAN single point (44 atoms, 100 k-points): 8 s on 16 vCPUs (Intel Xeon).", "r²SCAN single point with band energies, 2 runs (44 atoms, 3×3×3 k-mesh): 11 s (bands at 31 k-points) and 11 s (bands at 14 k-points) on 16 vCPUs (Intel Xeon).", "r²SCAN+SOC single point with band energies (44 atoms, 3×3×3 k-mesh, with a search for the band edges over many further k-points): 15 s on 16 vCPUs (Intel Xeon).", "Together these used 13 vCPU-minutes."]}}